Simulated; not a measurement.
{"formula": "Mg2Ag5Ga", "space_group": "Pbam", "property": "optical response and colour of a metal", "method": {"name": "r²SCAN", "program": "dft", "known_error": "In our tests on 21 metals, its reflectance near 633 nm missed the measured one by 4 percentage points in the median, but by 19 to 28 in copper, TiN and AuAl₂, and in an earlier test by 38 in VN."}, "notes": ["The spectrum is that of independent particles, without local fields or spin–orbit coupling. The free electrons' damping isn't calculated, but taken as 0.1 eV. The transitions between bands are smeared by 0.1 eV, and their lifetimes, which would smooth peaks and dips, are left out.", "A reflectance is a flat surface's at normal incidence, and the colour is that of its mirror reflection in daylight. They and ε are means over polarisations. The film is free-standing and has that mean ε, and the sunlight is AM1.5G. The sphere is far smaller than the wavelength, and a value for a range is a mean over photon energy. The dip is the lowest clear local minimum from 390 to 750 nm, and its place is only rough.", "r²SCAN puts the filled d bands of Ag too high, so any transitions from them begin too low, in a true metal by some tenths of an eV.", "The lowest plasmon is taken as the first energy at which ε₁ rises through zero with an ε₂ under 2, or under 5 if that zero is sharp. The strongest peak of energy loss can lie far higher. Over 8 eV ε₁ often grazes zero, so the plasmon can be many eV wide, and another zero could have counted. Its energy hasn't been tested against measurement."], "values": {"unscreened_plasma_energy_of_free_electrons_eV": 7.36, "least_unscreened_plasma_energy_over_polarisations_eV": 7.23, "polarisation_of_plasmon_and_onset": "none, as they are those of the mean ε", "lowest_plasmon_eV": 8.52, "interband_onset_eV": null, "reflectance_percent": {"450 nm": 72, "550 nm": 78, "633 nm": 77, "650 nm": 77}, "permittivity_at_633_nm": {"ε1": -18, "ε2": 15}, "dip_in_reflectance": {"wavelength_nm": 420, "reflectance_percent": 68}, "interband_ε2": {"0.5 eV": 67, "0.75 eV": 37, "1 eV": 26, "1.25 eV": 19, "1.5 eV": 16, "2 eV": 14, "3 eV": 6.8, "5 eV": 3.0}, "plasmonic_quality_−ε1/ε2_at_633_nm": 1.2, "colour_CIELAB": {"L*": 91, "a*": -3, "b*": 4, "C*": 5}, "sunlight_absorbed_by_an_opaque_piece_percent": 19, "daylight_through_a_10_nm_film_percent": 27, "width_of_hyperbolic_range_eV": 0.0, "absorption_of_a_small_sphere_in_water_um2_per_um3": {"400 to 700 nm": 16, "700 to 1350 nm": 2.4}, "mean_interband_ε2_from_800_to_2500_nm": 29}, "structure": {"cell": {"a": 5.705, "b": 11.38, "c": 4.26}, "sites": [["Mg", "4g", 0.2157, 0.1306, 0], ["Ag", "2b", 0, 0, 0.5], ["Ag", "4g", 0.2193, 0.3822, 0], ["Ag", "4h", 0.0373, 0.7444, 0.5], ["Ga", "2d", 0, 0.5, 0.5]], "relaxed_in": "r²SCAN", "starting_structure": "a calculated one from the Alexandria database"}, "ground_state": {"method": "r²SCAN", "program": "dft", "energy_above_hull_meV_per_atom": 10, "magnetic_order": "none"}, "notes_on_the_results": {"notes": ["The free electrons' plasma energy is 7.36 eV (7.2 along a, 7.3 along b and 7.6 along c). With the transitions between bands, the lowest plasmon lies at 8.52 eV, where the mean ε₁ rises through zero and ε₂, with the free electrons' part, is 1.7.", "The mean ε₂ of the transitions between bands is already over 1 at 0.3 eV, the lowest energy that is looked at, so no onset is given. A clear window, in which it stays under 1 just above the plasmon, is looked for only where the plasmon lies under 5 eV.", "At 633 nm, depending on the polarisation, it reflects 76% along a, 79% along b and 75% along c, a contrast of 5 points by the unrounded values.", "Between 0.5 and 5 eV, a small sphere of it in water absorbs with its most prominent peak at 4.35 eV, where its cross-section for each volume is 155 μm² per μm³ and ε is −3.0 + 2.7i for the polarisation that absorbs most. The sphere's plasmon needs ε₁ near −3.5 and a small ε₂."]}, "run_times": {"this_property": ["r²SCAN single point with independent-particle optics (16 atoms, 216 k-points, 214 bands, k·p interpolation between the k-points): 2.1 min on 4 vCPUs (AMD EPYC)."]}}